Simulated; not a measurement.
{"formula": "Sr2YPt9", "space_group": "R-3m", "property": "optical response and colour of a metal", "method": {"name": "r²SCAN", "program": "dft", "known_error": "In our tests on 21 metals, its reflectance near 633 nm missed the measured one by 4 percentage points in the median, but by 19 to 28 in copper, TiN and AuAl₂, and in an earlier test by 38 in VN."}, "notes": ["The spectrum is that of independent particles, without local fields or spin–orbit coupling. The free electrons' damping isn't calculated, but taken as 0.1 eV. The transitions between bands are smeared by 0.1 eV, and their lifetimes, which would smooth peaks and dips, are left out.", "A reflectance is a flat surface's at normal incidence, and the colour is that of its mirror reflection in daylight. They and ε are means over polarisations. The film is free-standing and has that mean ε, and the sunlight is AM1.5G. The sphere is far smaller than the wavelength, and a value for a range is a mean over photon energy.", "The lowest plasmon is taken as the first energy at which ε₁ rises through zero with an ε₂ under 2, or under 5 if that zero is sharp."], "values": {"unscreened_plasma_energy_of_free_electrons_eV": 3.51, "least_unscreened_plasma_energy_over_polarisations_eV": 2.74, "polarisation_of_plasmon_and_onset": "across c", "lowest_plasmon_eV": null, "interband_onset_eV": null, "reflectance_percent": {"450 nm": 55, "550 nm": 59, "633 nm": 62, "650 nm": 63}, "permittivity_at_633_nm": {"ε1": -8.5, "ε2": 21}, "interband_ε2": {"0.5 eV": 77, "0.75 eV": 48, "1 eV": 41, "1.25 eV": 36, "1.5 eV": 37, "2 eV": 20, "3 eV": 12, "5 eV": 5.7}, "plasmonic_quality_−ε1/ε2_at_633_nm": 0.41, "colour_CIELAB": {"L*": 82, "a*": 0, "b*": 4, "C*": 4}, "sunlight_absorbed_by_an_opaque_piece_percent": 37, "daylight_through_a_10_nm_film_percent": 24, "width_of_hyperbolic_range_eV": 0.0, "absorption_of_a_small_sphere_in_water_um2_per_um3": {"400 to 700 nm": 16, "700 to 1350 nm": 4.3}, "mean_interband_ε2_from_800_to_2500_nm": 45}, "structure": {"cell": {"a": 5.4, "c": 26.991}, "sites": [["Sr", "6c", 0, 0, 0.1417], ["Y", "3a", 0, 0, 0], ["Pt", "3b", 0, 0, 0.5], ["Pt", "6c", 0, 0, 0.3325], ["Pt", "18h", 0.166, 0.834, 0.2509]], "relaxed_in": "r²SCAN", "starting_structure": "a calculated one from the Alexandria database"}, "ground_state": {"method": "r²SCAN", "program": "dft", "energy_above_hull_meV_per_atom": 51, "magnetic_order": "none"}, "notes_on_the_results": {"notes": ["The free electrons' plasma energy is 3.51 eV (3.8 across c and 2.7 along c). The plasmon is given for light polarised across c, where the crystal conducts best. That polarisation's ε₁ first rises through zero at 5.96 eV, but with an ε₂ of 4.6 that is too damped to count as a plasmon. With such a loss a zero counts only if its width is under a fifth of its energy, and this one's width is more than that energy. That polarisation has no plasmon up to 24 eV.", "For light polarised across c, the ε₂ of the transitions between bands is already over 1 at 0.3 eV, the lowest energy that is looked at, so no onset is given.", "At 633 nm, by axis, ε is −3.6 + 19i across c and −18 + 24i along c. Depending on the polarisation, it reflects 57% across c and 73% along c, a contrast of 16 points.", "The absorption of a small sphere of it in water has no strong, clear peak between 0.5 and 5 eV, but rises to 86 μm² per μm³ by 5 eV. The sphere's plasmon needs ε₁ near −3.5 and a small ε₂.", "From 0.95 eV to 1.42 eV, ε₁ is negative for one polarisation and positive for another, and that is the widest of several such stretches. But to count as hyperbolic it has to be larger in size than ε₂ in both, and no such range is 0.05 eV wide. Within that stretch it comes nearest at 1.12 eV, where ε is −14 + 35i across c and 18 + 39i along c."]}, "run_times": {"this_property": ["r²SCAN single point with independent-particle optics (12 atoms, 256 k-points, 224 bands, k·p interpolation between the k-points): 3.6 min on 4 vCPUs (Intel Xeon)."]}}